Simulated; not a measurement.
{"formula": "K3PbPu3Se8", "space_group": "R-3m", "property": "magnetic ground state among collinear orders", "method": {"name": "r²SCAN+rVV10", "program": "dft", "known_error": "On compounds of Ce, Yb and the actinides in our tests, it told rightly whether a magnet has a net moment or is an antiferromagnet in 29 of 41, and gave moments to 30 of 43 that have no magnetic order."}, "notes": ["The moments are spins alone, and a site's is that within a sphere whose radius is about 0.4 of its atom's shortest bond.", "A label such as Se1 counts that element's sites, in the structure's order.", "The values with spin–orbit coupling rest on a further run, with no atom moved and the spins started along c. All the others leave it out. A small change in an actinide's spin doesn't show that the coupling matters little.", "The polarisation is averaged over about 0.1 eV.", "A partly filled 5f shell has several states in r²SCAN, and a calculation can end in one that is up to 0.1 eV per atom above the lowest, with another gap and another ranking of the magnetic orders.", "The moments on plutonium are the spins alone, without the orbital moment, which opposes the spin and is usually as large or larger. The real moments on plutonium, and their order, may be quite different, or they may vanish. With five 5f electrons plutonium's real moment is about 1 μB at most, and with six it is zero, so a larger spin here doesn't mean a larger real moment.", "r²SCAN+rVV10 can give a metal moments that are too large, or that the real one lacks, and can choose the wrong order."], "caution": "Some of these results are doubtful; see the notes after them.", "values": {"magnetic_order": "ferromagnetic", "kind_of_order_is_decided_in_this_method": false, "net_moment_μB_per_formula_unit": 13.0, "magnetisation_T": 0.32, "site_moments_μB": {"Pu": [4.47, 4.41], "Se1": -0.09, "Se2": -0.12}, "spin_polarisation_at_fermi_level_percent": 100, "whole_band_gap_of_the_insulating_spin_eV": 2.0, "with_spin_orbit": {"sizes_of_spin_moments_μB": {"Pu": 4.21}, "net_spin_moment_μB_per_formula_unit": 12.58}, "without_it_on_the_same_k_points": {"sizes_of_spin_moments_μB": {"Pu": 4.43}, "net_spin_moment_μB_per_formula_unit": 13.0}, "list_of_orders_from_another_structure_or_filling": [{"order": "spins opposed in 2/3 of the Pu–Pu pairs at 4.24 Å and 1/3 at 7.88 Å", "energy_meV_per_magnetic_atom": -29}, {"order": "spins opposed in 2/3 of the Pu–Pu pairs at 4.24 Å and 2/3 at 7.88 Å", "energy_meV_per_magnetic_atom": -17.4}, {"order": "spins opposed in none of the Pu–Pu pairs at 4.24 Å and all at 7.88 Å", "energy_meV_per_magnetic_atom": -0.2}, {"order": "parallel spins", "energy_meV_per_magnetic_atom": 0}]}, "structure": {"cell": {"a": 8.501, "c": 22.371}, "sites": [["K", "9d", 0.5, 0, 0.5], ["Pb", "3a", 0, 0, 0], ["Pu", "9e", 0.5, 0, 0], ["Se", "6c", 0, 0, 0.2641], ["Se", "18h", 0.1558, 0.8442, 0.5968]], "relaxed_in": "r²SCAN+rVV10", "starting_structure": "a calculated one from the Alexandria database"}, "ground_state": {"method": "r²SCAN+rVV10", "program": "dft", "energy_above_hull_meV_per_atom": 36}, "notes_on_the_results": {"notes": ["By their coarse meshes of k-points, the list's energies can be several meV off.", "The magnetic order is undecided, since an order that lay near or below parallel spins in rougher runs has no final run on this structure. The values are for the lowest that has one.", "This is the lowest state found from four collinear starts. The list's distances and energies, per Pu, are from rougher runs with fewer k-points, on the structure to which parallel spins first relaxed. With the two compared states relaxed and with the full k-points, the best other state (spins opposed in 2/3 of the pairs at 4.24 Å and 2/3 at 7.88 Å) lies 17.0 meV per Pu higher.", "Parallel spins gain 75 meV per Pu by a distortion that changes the crystal's symmetry, to which an opposed order led. Much of that gain may come from another filling of the f orbitals, and not from the atoms' moves.", "Another order, which lay 29 meV per Pu below parallel spins in the rougher runs, has no final run on this state's structure. So their lead may be smaller.", "The list is from before parallel spins gained 75 meV per Pu, so its differences hold much of that gain, and aren't couplings of the spins.", "It is a half-metal, with its gap in the minority spin. r²SCAN puts the filled 5f levels of plutonium too high and the empty ones too low, which can close a gap, and then makes its magnetic order and spin polarisation unreliable.", "Spin–orbit coupling takes the ground state's density of states at the Fermi level from 0.59 to 0.86 per eV per atom. So large a change may come from a sharp peak, and is then unreliable."]}}